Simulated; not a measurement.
{"formula": "Sc5Ni3", "space_group": "P6_3/mcm", "property": "orbital make-up of the electronic states", "method": {"name": "r²SCAN, with Löwdin's projections of the states", "program": "our DFT code", "known_error": "In our tests on 61 crystals, our DFT code and VASP agreed within 0.05 eV on a centre and 1 point on a share nine times in ten, but another choice of orbitals often changes a share by 10 to 60% of itself, and typically moves a centre by 0.1 eV, or by 0.3 for an early metal's d and 0.7 for a metal's p."}, "notes": ["Our DFT code projects the states on free atoms' orbitals, made orthogonal by Löwdin's method, and our own script averages over energy, so counts and shares are approximate.", "A shell's centre is the mean energy of the middle 80% of its filled states, over all its element's atoms, and its marks are the means around their 10% and 90% points. Its count includes its share of the bonds, so a formally empty shell has one too.", "Energies are from the Fermi level, and states are counted down to −12 eV, or −17 for Sc 3d. A shell may have gaps between its marks, so its centre is a mean and needn't be a level. Weight in a distant band can pull a mark far out, and the centre too.", "Densities of states are of both spins, and are converged to about 5%, except beside narrow peaks and in dips. Those at the Fermi level are averaged over about 0.1 eV, so beside a steep edge they take in its tail.", "The rest of the states lies in shells that aren't named, such as most elements' outer s, or in no orbital, as between the atoms. Most metals' empty p shells aren't projected on, so their neighbours' counts and shares take in part of that weight.", "The d shell of Sc is wide enough to take in part of the neighbours' states, so its weight in the filled states and at the Fermi level can be too high."], "values": {"filled_shells": {"Sc 3d": {"electrons_per_atom": 1.9, "centre_eV": -1.67, "lower_mark_eV": -3.3, "upper_mark_eV": -0.2}, "Ni 3d": {"electrons_per_atom": 8.9, "centre_eV": -2.14, "lower_mark_eV": -2.8, "upper_mark_eV": -1.4}}, "states_at_the_fermi_level_per_eV_per_atom": 0.94, "mean_states_per_eV_per_atom_in_ranges_from_the_fermi_level": {"−1.5 to 0 eV": 0.75, "−0.3 to 0 eV": 0.82, "0 to 0.3 eV": 0.99, "0 to 1.5 eV": 1.28}, "shares_at_the_fermi_level_percent": {"Sc 3d": 65, "Ni 3d": 12, "the rest": 23}, "states_at_the_fermi_level_per_eV_per_atom_of_its_element": {"Sc 3d": 0.98, "Ni 3d": 0.29}}, "structure": {"cell": {"a": 7.724, "c": 5.546}, "sites": [["Sc", "4d", "1/3", "2/3", 0], ["Sc", "6g", 0.2444, 0, 0.25], ["Ni", "6g", 0.5964, 0, 0.25]], "relaxed_in": "r²SCAN", "starting_structure": "a calculated one from the Alexandria database"}, "ground_state": {"method": "r²SCAN", "program": "our DFT code", "energy_above_hull_meV_per_atom": 58, "magnetic_order": "none"}, "notes_on_the_results": {"notes": ["Within 1.5 eV of the Fermi level the density of states, per eV and atom and averaged over about 0.1 eV, is highest (1.60) at +1.10 eV. It stays above half of that from −0.18 to +1.48 eV. Within 1.5 eV of the Fermi level it is lowest (0.41) at −0.80 eV."]}, "run_times": {"this_property": ["Our DFT code, r²SCAN single point with density of states (16 atoms, 252 k-points, 1,200-point k-mesh for the density of states): 46 s on 16 vCPUs (Intel Xeon)."]}}